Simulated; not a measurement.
{"formula": "CsNdTa2O7", "space_group": "P4/mmm", "property": "refractive index and optical absorption", "method": {"name": "r²SCAN by independent particles, moved to HSE06's gap, without excitons, local fields, phonons or spin–orbit coupling", "program": "our DFT code"}, "notes": ["The 4f electrons of Nd are held in the core, so every transition from or to them is missing, and the real crystal can absorb light below these onsets.", "The onsets share the error of HSE06's gap. In our tests on 25 oxides of early transition metals to which it gave 2 to 4 eV, HSE06 missed the measured gap, mostly an edge of absorption, by 0.4 eV on average, and was usually too wide.", "The remaining notes are on the crystal's structure and ground state.", "Nd is calculated as trivalent, with its 4f electrons held in the core, so their moment and levels are left out. Its PAW file is pslibrary's, regenerated with an added f projector that was set by agreement with VASP.", "The gap in r²SCAN is usually too narrow, but the 4f levels that are left out, above all Pr's and Tb's, can really lie inside a wide gap, and make the real one narrower still.", "The ground state's values with spin–orbit coupling are our DFT code's without it, plus the changes that VASP finds in r²SCAN, since our DFT code can't add it with our PAW files that hold 4f electrons in the core."], "caution": "Some of these results are doubtful; see the notes after them.", "values": {"refractive_index_at_long_wavelengths": 1.96, "electronic_permittivity": 3.84, "refractive_index_at_589_nm": 2.0, "refractive_index_at_589_nm_by_polarisation": {"across c": 1.98, "along c": 2.03}, "birefringence_at_long_wavelengths": 0.052, "birefringence_at_589_nm": 0.051, "abbe_number": 38, "onset_of_direct_absorption_at_1_per_μm_eV": 4.87, "onset_above_band_gap_eV": 1.22, "onset_of_direct_absorption_at_10_per_μm_eV": 5.71, "direct_absorption_at_589_nm_per_μm": 0, "efficiency_of_an_ideal_solar_cell_0.5_μm_thick_by_direct_absorption_percent": 0.0}, "structure": {"cell": {"a": 3.882, "c": 11.376}, "sites": [["Cs", "1a", 0, 0, 0], ["Nd", "1b", 0, 0, 0.5], ["Ta", "2h", 0.5, 0.5, 0.3036], ["O", "1d", 0.5, 0.5, 0.5], ["O", "2h", 0.5, 0.5, 0.1467], ["O", "4i", 0, 0.5, 0.3417]], "relaxed_in": "r²SCAN", "starting_structure": "a calculated one from the Open Quantum Materials Database"}, "ground_state": {"method": "r²SCAN", "program": "our DFT code", "energy_above_hull_meV_per_atom": 32, "magnetic_order_without_4f_moments": "none"}, "notes_on_the_results": {"notes": ["Every transition is moved up by 1.08 eV, which makes the least direct gap 3.97 eV, as in HSE06. The band gap in HSE06 is 3.65 eV, and without phonons nothing is absorbed between the two.", "The transition across r²SCAN's least direct gap, at Γ, is forbidden or nearly so: its Kane energy 2|p|²/m is under 0.01 eV. The first transition at that point whose mean Kane energy is 1 eV or more lies 0.83 eV higher.", "Direct absorption that is under 1 per μm, but can still matter in a thick piece, begins at the least direct gap of 3.97 eV.", "Some polarisation reaches 1 per μm at 4.81 eV, and at 6.08 eV all of them do, a spread of 1.27 eV. By axis, it is first reached at 4.81 eV across c and 6.08 eV along c.", "Up to 11 eV, the mean ε₂, smoothed, has peaks of 6.5 at 7.8 eV and 4.5 at 10.6 eV.", "Spin–orbit coupling, which is left out, narrows the least direct gap by an estimated 0.09 eV, and may move the onsets by as much."], "on_the_method": {"known_error": "We have no test with 4f electrons held in the core, and in our tests on 54 other crystals with direct gaps over 1.2 eV, it missed the refractive index measured below the gap by 3% on average."}}, "run_times": {"this_property": ["Our DFT code, HSE06 single point with band energies (11 atoms, 50 k-points, bands at 5 k-points): 51 s on 16 vCPUs (AMD EPYC).", "Our DFT code, r²SCAN single point with independent-particle optics, 2 runs (11 atoms, 100 k-points): 13 s (1 k-point for the optics, 34 empty bands) and 2.4 min (51 empty bands) on 4 vCPUs (AMD EPYC).", "Together these used 24 vCPU-minutes."]}}